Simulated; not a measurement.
{"formula": "Rh2AuSn4", "space_group": "R-3m", "property": "Mössbauer parameters", "of": {"nucleus": "197Au"}, "method": {"name": "r²SCAN", "program": "dft", "known_error": "Those of linear gold(I) were 11 to 38% too small, and those of square-planar gold(III) up to 1.9 mm/s off, most of all where the measured one is near zero."}, "notes": ["Spin–orbit coupling is left out, which can move the gradients at and beside Au and Sn. In our tests it moved some heavy elements' by next to nothing, and Bi's in Bi₂Se₃ by over half."], "values": {"sites": {"Au": {"isomer_shift_mm_per_s": null, "quadrupole_splitting_mm_per_s": -3.14, "Vzz_1e21_V_per_m2": -29.6, "asymmetry": 0, "Vzz_axis": "along c (towards a neighbouring Rh)"}}}, "structure": {"cell": {"a": 4.251, "c": 28.135}, "sites": [["Rh", "6c", 0, 0, 0.0982], ["Au", "3a", 0, 0, 0], ["Sn", "6c", 0, 0, 0.1981], ["Sn", "6c", 0, 0, 0.3873]], "relaxed_in": "r²SCAN", "starting_structure": "a calculated one from the Alexandria database"}, "ground_state": {"method": "r²SCAN", "program": "dft", "energy_above_hull_meV_per_atom": 8, "magnetic_order": "none"}, "notes_on_the_results": {"notes": ["The parameters are for atoms at rest. Velocities are for the γ ray of 77.3 keV. The splitting has the sign of eQVzz, for the ground level's tabulated quadrupole moment Q of +547 mb (Stone, IAEA, INDC(NDS)-0833, 2021).", "At Au the isomer shift comes out as +2.41 mm/s.", "By Löwdin's projections in the DFT code, Au's d orbitals hold 9.60 electrons, and dxy + dx²−y² − (dxz + dyz)/2 − dz² is +0.02, with z along the axis of Vzz. These counts move charge from anions to cations, so they compare only between sites with like neighbours, and to about 0.03 electron. A positive imbalance makes Vzz more positive, but uneven p orbitals, which aren't counted, often outweigh it.", "The isomer shift is against a source in Pt, from the density at the nucleus by a straight line that is fitted to the measured shifts of 12 sites. It misses those by nearly a fifth of their range, so the shift isn't given as a value."]}, "run_times": {"this_property": ["r²SCAN single point with electric field gradients (7 atoms, 3,267 k-points): 1.8 min on 4 vCPUs (Intel Xeon).", "r²SCAN single point with electric field gradients on a coarser k-mesh as a check (7 atoms, 1,350 k-points): 47 s on 4 vCPUs (Intel Xeon).", "r²SCAN single point (7 atoms, 722 k-points): 16 s on 4 vCPUs (AMD EPYC).", "Together these used 11 vCPU-minutes."]}}